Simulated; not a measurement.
{"material": "amorphous Hf₀.₆Si₀.₄O₂ on GaP", "family": "amorphous insulators on silicon, germanium and other cubic channels", "design": {"channel": "GaP", "host": "Hf", "guest": "Si", "share": 0.4, "nitrogen": 0}, "what": "one periodic stack of amorphous Hf₀.₆Si₀.₄O₂ and GaP(001), with two interfaces", "formula": "Ga48Hf24O92P40Si16", "method": "A stack is periodic, with two abrupt interfaces on GaP(001), and has no native oxide, interlayer, hydrogen or fixed charge. Both of the channel's faces end in Ga. The insulator has just enough extra anions to take the electrons of the faces' cut bonds. The insulator was melted and quenched between the faces by the learned potential PET-MAD, with every mass set to 25 u, under restraints that keep the channel whole, its back bonds free of anions, the anions apart and the film unpolarised. Then r²SCAN relaxed it for up to about eight steps at one k-point, with the channel's inner planes held, and lined up the two sides by the potentials at their atoms. The insulator's edges are medians over 6 cells of the glass alone, which PET-MAD quenched and r²SCAN relaxed. They are from PBE0 with 1/ε∞ of exact exchange, in one snapshot of PET-MAD's zero-point and 300 K vibrations. The channel's edges are HSE06's at r²SCAN's lattice, with the valence edge raised as spin–orbit coupling raises r²SCAN's. The code is our DFT code, but for the channel's lattice and spin–orbit shift and the glass's ε∞, which are VASP's.", "check_against_measurements": {"summary": "This method failed its check, against internal photoemission from one group on 12 channels and photoemission from seven groups on silicon. Between channels, a change in the insulator's conduction edge over the channel's valence edge was 0.68 eV off (root mean square), where 0.5 was allowed and predicting no change gives 0.70. A change of insulator was 0.69 eV off for electrons, against 0.64, and 0.87 for holes, against 0.92. Without silica, both were about twice as far off as predicting no change. Against internal photoemission, the conduction edges of insulators other than silica lay 0.5 eV too low on silicon, on average, and 0.5 eV too high on germanium. Barriers for holes were 0.7 eV too high on average, and Al₂O₃'s and HfO₂'s on silicon 0.9 to 2.3 eV too high. Nine of the alloy channels weren't compared, SiGe among them. The channel's gap, which the barrier for electrons subtracts, is unchecked, as are the density, the permittivity and the bonds.", "properties": {}}, "caveats": ["The potential feels no long-range field, and it sets where the ions near the interface end up, and so the interface's dipole. Melting eight pairs again in r²SCAN moved their mean barriers by up to 0.7 eV, and the standard errors leave that out.", "A stack has a gap if r²SCAN gives it over 0.3 eV at its one k-point. The others are averaged in, and the mean is unsound if they are the majority.", "By our own rule, a cell is partly crystallised if its cations' strongest Bragg peak is over half a perfect crystal's. Glassy ones have 0.15 to 0.4 of it, and some lie between.", "The hybrid's gaps of these glasses can miss those of real films by about 2 eV either way. Silica's is 9.9 eV against a measured 8.9 (Afanas'ev and Stesmans, 2000)."], "this_stack": {"electron_barrier_ev": 1.962, "hole_barrier_ev": 3.177, "r2scan_gap_at_one_k_point_ev": 2.318}, "mean_of_all_stacks": {"electron_barrier_ev": 2.236, "hole_barrier_ev": 2.903, "percent_with_a_gap": 100.0}, "partly_crystallised": false, "strongest_bragg_peak_of_the_cations": 0.225, "mean_atom_of_the_channel_faces": {"bonds_to_insulator_anions": 2.188, "bonds_to_insulator_cations": 0.125, "bonds_along_the_face": 0.0, "share_with_under_four_bonds": 0.0}, "largest_force_left_ev_angstrom": 0.127, "quench_ps": 13.8, "structure_from_learned_potential": {"lattice_angstrom": [[10.9, 0.0, 0.0], [0.0, 10.9, 0.0], [0.0, 0.0, 32.568]], "sites_fractional": [["Ga", 0.9823, 0.0089, 0.4222], ["Ga", 0.2468, 0.2236, 0.4157], ["Ga", 0.9805, 0.4604, 0.4209], ["Ga", 0.2658, 0.7406, 0.4188], ["Ga", 0.5539, 0.0271, 0.4186], ["Ga", 0.7679, 0.246, 0.4127], ["Ga", 0.4887, 0.4965, 0.4172], ["Ga", 0.7653, 0.7765, 0.4146], ["P", 0.127, 0.3709, 0.3759], ["P", 0.3889, 0.1128, 0.3797], ["P", 0.1252, 0.8737, 0.3841], ["P", 0.3812, 0.6268, 0.3724], ["P", 0.6334, 0.3809, 0.3796], ["P", 0.8805, 0.1207, 0.3704], ["P", 0.6301, 0.8791, 0.3723], ["P", 0.8797, 0.6202, 0.3824], ["Ga", 0.0027, 0.2517, 0.3331], ["Ga", 0.2494, 0.993, 0.3379], ["Ga", 0.0064, 0.7498, 0.3381], ["Ga", 0.2497, 0.4995, 0.3342], ["Ga", 0.5017, 0.2529, 0.337], ["Ga", 0.7523, 0.0021, 0.3314], ["Ga", 0.5021, 0.754, 0.3329], ["Ga", 0.7534, 0.5043, 0.336], ["P", 0.125, 0.125, 0.2928], ["P", 0.375, 0.375, 0.2928], ["P", 0.125, 0.625, 0.2928], ["P", 0.375, 0.875, 0.2928], ["P", 0.625, 0.125, 0.2928], ["P", 0.875, 0.375, 0.2928], ["P", 0.625, 0.625, 0.2928], ["P", 0.875, 0.875, 0.2928], ["Ga", 0.0, 0.0, 0.251], ["Ga", 0.25, 0.25, 0.251], ["Ga", 0.0, 0.5, 0.251], ["Ga", 0.25, 0.75, 0.251], ["Ga", 0.5, 0.0, 0.251], ["Ga", 0.75, 0.25, 0.251], ["Ga", 0.5, 0.5, 0.251], ["Ga", 0.75, 0.75, 0.251], ["P", 0.125, 0.375, 0.2092], ["P", 0.375, 0.125, 0.2092], ["P", 0.125, 0.875, 0.2092], ["P", 0.375, 0.625, 0.2092], ["P", 0.625, 0.375, 0.2092], ["P", 0.875, 0.125, 0.2092], ["P", 0.625, 0.875, 0.2092], ["P", 0.875, 0.625, 0.2092], ["Ga", 0.0, 0.25, 0.1673], ["Ga", 0.25, 0.0, 0.1673], ["Ga", 0.0, 0.75, 0.1673], ["Ga", 0.25, 0.5, 0.1673], ["Ga", 0.5, 0.25, 0.1673], ["Ga", 0.75, 0.0, 0.1673], ["Ga", 0.5, 0.75, 0.1673], ["Ga", 0.75, 0.5, 0.1673], ["P", 0.125, 0.125, 0.1255], ["P", 0.375, 0.375, 0.1255], ["P", 0.125, 0.625, 0.1255], ["P", 0.375, 0.875, 0.1255], ["P", 0.625, 0.125, 0.1255], ["P", 0.875, 0.375, 0.1255], ["P", 0.625, 0.625, 0.1255], ["P", 0.875, 0.875, 0.1255], ["Ga", 0.9971, 0.0019, 0.0823], ["Ga", 0.2528, 0.2477, 0.0829], ["Ga", 0.0022, 0.5008, 0.0826], ["Ga", 0.2472, 0.7487, 0.0839], ["Ga", 0.4951, 0.0095, 0.083], ["Ga", 0.7438, 0.2519, 0.0824], ["Ga", 0.4952, 0.5031, 0.0829], ["Ga", 0.7518, 0.7499, 0.0837], ["P", 0.1277, 0.3719, 0.0413], ["P", 0.3838, 0.1399, 0.0383], ["P", 0.123, 0.8709, 0.0413], ["P", 0.3629, 0.6246, 0.0398], ["P", 0.6095, 0.3716, 0.0421], ["P", 0.8697, 0.1256, 0.0386], ["P", 0.6212, 0.8778, 0.0433], ["P", 0.883, 0.6338, 0.0401], ["Ga", 0.9816, 0.2732, 0.0007], ["Ga", 0.2499, 0.0075, 0.0065], ["Ga", 0.997, 0.7678, 0.993], ["Ga", 0.2593, 0.4779, 0.995], ["Ga", 0.4857, 0.2832, 0.9819], ["Ga", 0.7595, 0.9783, 0.0004], ["Ga", 0.4724, 0.7752, 0.0058], ["Ga", 0.7489, 0.4955, 0.0105], ["O", 0.185, 0.6221, 0.45], ["O", 0.5115, 0.6159, 0.7477], ["O", 0.4341, 0.5434, 0.4722], ["O", 0.6475, 0.6391, 0.8268], ["Hf", 0.3786, 0.867, 0.9196], ["O", 0.7501, 0.6099, 0.5653], ["O", 0.6101, 0.2133, 0.5872], ["O", 0.3507, 0.5108, 0.6714], ["O", 0.8774, 0.5089, 0.6508], ["O", 0.383, 0.8186, 0.7908], ["O", 0.5034, 0.9995, 0.8928], ["Si", 0.8479, 0.4248, 0.6907], ["Hf", 0.8249, 0.5894, 0.8551], ["O", 0.266, 0.7358, 0.9155], ["Hf", 0.2372, 0.3109, 0.56], ["O", 0.2356, 0.0747, 0.6607], ["Hf", 0.3754, 0.6309, 0.5331], ["Si", 0.7548, 0.2031, 0.5782], ["O", 0.1531, 0.6787, 0.7775], ["Hf", 0.3562, 0.1553, 0.8794], ["O", 0.4333, 0.3254, 0.7198], ["Hf", 0.8651, 0.1014, 0.8458], ["O", 0.9593, 0.0042, 0.8919], ["O", 0.0156, 0.2366, 0.8647], ["Hf", 0.0979, 0.4149, 0.906], ["O", 0.2181, 0.2608, 0.9086], ["O", 0.0119, 0.861, 0.7385], ["O", 0.8084, 0.2918, 0.6718], ["O", 0.3974, 0.8027, 0.4488], ["O", 0.7211, 0.2126, 0.8124], ["O", 0.589, 0.3979, 0.7984], ["O", 0.537, 0.5647, 0.8957], ["O", 0.1084, 0.1307, 0.4327], ["O", 0.2373, 0.1978, 0.8327], ["O", 0.2299, 0.2728, 0.4737], ["O", 0.0347, 0.6305, 0.7154], ["O", 0.86, 0.3898, 0.9861], ["Hf", 0.8032, 0.3565, 0.9272], ["Si", 0.3147, 0.4087, 0.7064], ["O", 0.8689, 0.5488, 0.7967], ["O", 0.2175, 0.3151, 0.6855], ["Si", 0.6807, 0.1169, 0.7727], ["O", 0.1885, 0.8457, 0.8429], ["O", 0.2074, 0.9788, 0.7739], ["Hf", 0.0966, 0.1182, 0.9192], ["O", 0.7165, 0.4114, 0.8665], ["O", 0.8606, 0.859, 0.9775], ["O", 0.0839, 0.3595, 0.7974], ["O", 0.8906, 0.3266, 0.4429], ["Si", 0.1063, 0.7462, 0.7338], ["Si", 0.8849, 0.172, 0.6573], ["O", 0.8872, 0.071, 0.6935], ["O", 0.1201, 0.124, 0.7213], ["O", 0.3745, 0.0065, 0.8342], ["O", 0.2803, 0.4624, 0.5253], ["O", 0.9154, 0.4834, 0.8985], ["Si", 0.6187, 0.6356, 0.9305], ["Hf", 0.974, 0.0326, 0.7452], ["Hf", 0.2663, 0.9869, 0.715], ["Hf", 0.625, 0.1262, 0.9164], ["Hf", 0.8515, 0.8576, 0.9136], ["Si", 0.1499, 0.187, 0.6759], ["O", 0.1455, 0.5021, 0.9538], ["O", 0.3682, 0.8967, 0.9799], ["O", 0.8462, 0.9019, 0.4407], ["Hf", 0.8695, 0.4994, 0.5911], ["O", 0.4785, 0.3959, 0.6157], ["O", 0.257, 0.0148, 0.9071], ["O", 0.7849, 0.1983, 0.8918], ["O", 0.0193, 0.5372, 0.5599], ["O", 0.5221, 0.7456, 0.5189], ["Hf", 0.5497, 0.9296, 0.8373], ["O", 0.1309, 0.5494, 0.8664], ["O", 0.0153, 0.7681, 0.9345], ["O", 0.0827, 0.2417, 0.5392], ["O", 0.2361, 0.4198, 0.6067], ["O", 0.4867, 0.7772, 0.8672], ["Hf", 0.7461, 0.7116, 0.5164], ["Hf", 0.0391, 0.5066, 0.7632], ["Hf", 0.762, 0.0223, 0.4891], ["O", 0.0111, 0.1212, 0.8021], ["O", 0.5822, 0.0175, 0.7865], ["O", 0.9305, 0.087, 0.4753], ["Si", 0.6358, 0.3196, 0.8373], ["O", 0.8115, 0.0454, 0.776], ["Si", 0.3618, 0.4876, 0.6224], ["O", 0.3924, 0.4138, 0.9712], ["O", 0.3703, 0.2085, 0.5832], ["O", 0.1247, 0.0819, 0.9763], ["O", 0.6738, 0.1321, 0.4416], ["Si", 0.5254, 0.8034, 0.4724], ["O", 0.2577, 0.4872, 0.7444], ["O", 0.7631, 0.8801, 0.5272], ["O", 0.9861, 0.2666, 0.9414], ["O", 0.7356, 0.4821, 0.7176], ["O", 0.6304, 0.1874, 0.7324], ["O", 0.3891, 0.6037, 0.5923], ["O", 0.029, 0.211, 0.6483], ["O", 0.9243, 0.7432, 0.8634], ["Si", 0.2789, 0.912, 0.8105], ["O", 0.73, 0.7079, 0.9056], ["Si", 0.4969, 0.1943, 0.7076], ["O", 0.5047, 0.1894, 0.6578], ["Hf", 0.1166, 0.7227, 0.8814], ["O", 0.6508, 0.7219, 0.457], ["O", 0.7298, 0.9692, 0.8594], ["Hf", 0.6578, 0.5361, 0.768], ["O", 0.7624, 0.1389, 0.5339], ["O", 0.6527, 0.2728, 0.9533], ["O", 0.5732, 0.9465, 0.4705], ["O", 0.4201, 0.0746, 0.7219], ["O", 0.4039, 0.5819, 0.8258], ["Hf", 0.0379, 0.2397, 0.4804], ["Hf", 0.2678, 0.4535, 0.4623], ["O", 0.53, 0.7382, 0.9522], ["Si", 0.0987, 0.2332, 0.8216], ["O", 0.8241, 0.1261, 0.6145], ["Hf", 0.3468, 0.6417, 0.7721], ["O", 0.91, 0.6772, 0.4931], ["O", 0.96, 0.4007, 0.7225], ["O", 0.3669, 0.3753, 0.4184], ["O", 0.5353, 0.2342, 0.8619], ["O", 0.2193, 0.7097, 0.5273], ["O", 0.8159, 0.3382, 0.5751], ["O", 0.2337, 0.8001, 0.7129], ["Si", 0.5138, 0.6352, 0.8528], ["O", 0.451, 0.174, 0.9372], ["Hf", 0.0707, 0.6123, 0.5086], ["O", 0.7167, 0.9935, 0.9447], ["Si", 0.4883, 0.2471, 0.6119], ["O", 0.6894, 0.5305, 0.9564], ["O", 0.0626, 0.4468, 0.4743]]}, "structure_after_r2scan": {"lattice_angstrom": [[10.9, 0.0, 0.0], [0.0, 10.9, 0.0], [0.0, 0.0, 32.568]], "sites_fractional": [["Ga", 0.9872, 0.0091, 0.4233], ["Ga", 0.2511, 0.2239, 0.4165], ["Ga", 0.9781, 0.4591, 0.4224], ["Ga", 0.2653, 0.738, 0.4202], ["Ga", 0.5553, 0.0257, 0.4193], ["Ga", 0.7667, 0.2453, 0.4137], ["Ga", 0.4856, 0.4907, 0.4186], ["Ga", 0.7668, 0.7745, 0.4156], ["P", 0.1267, 0.3709, 0.3769], ["P", 0.3905, 0.1108, 0.3797], ["P", 0.1271, 0.8728, 0.3848], ["P", 0.3808, 0.6238, 0.3734], ["P", 0.6323, 0.3799, 0.38], ["P", 0.8816, 0.12, 0.3715], ["P", 0.631, 0.8778, 0.3728], ["P", 0.8798, 0.6187, 0.3829], ["Ga", 0.0024, 0.2511, 0.3335], ["Ga", 0.2498, 0.9929, 0.3378], ["Ga", 0.0059, 0.7494, 0.3385], ["Ga", 0.2488, 0.499, 0.3346], ["Ga", 0.5017, 0.252, 0.337], ["Ga", 0.7527, 0.0018, 0.3319], ["Ga", 0.5016, 0.7526, 0.3334], ["Ga", 0.753, 0.504, 0.3361], ["P", 0.125, 0.125, 0.2928], ["P", 0.375, 0.375, 0.2928], ["P", 0.125, 0.625, 0.2928], ["P", 0.375, 0.875, 0.2928], ["P", 0.625, 0.125, 0.2928], ["P", 0.875, 0.375, 0.2928], ["P", 0.625, 0.625, 0.2928], ["P", 0.875, 0.875, 0.2928], ["Ga", 0.0, 0.0, 0.251], ["Ga", 0.25, 0.25, 0.251], ["Ga", 0.0, 0.5, 0.251], ["Ga", 0.25, 0.75, 0.251], ["Ga", 0.5, 0.0, 0.251], ["Ga", 0.75, 0.25, 0.251], ["Ga", 0.5, 0.5, 0.251], ["Ga", 0.75, 0.75, 0.251], ["P", 0.125, 0.375, 0.2092], ["P", 0.375, 0.125, 0.2092], ["P", 0.125, 0.875, 0.2092], ["P", 0.375, 0.625, 0.2092], ["P", 0.625, 0.375, 0.2092], ["P", 0.875, 0.125, 0.2092], ["P", 0.625, 0.875, 0.2092], ["P", 0.875, 0.625, 0.2092], ["Ga", 0.0, 0.25, 0.1673], ["Ga", 0.25, 0.0, 0.1673], ["Ga", 0.0, 0.75, 0.1673], ["Ga", 0.25, 0.5, 0.1673], ["Ga", 0.5, 0.25, 0.1673], ["Ga", 0.75, 0.0, 0.1673], ["Ga", 0.5, 0.75, 0.1673], ["Ga", 0.75, 0.5, 0.1673], ["P", 0.125, 0.125, 0.1255], ["P", 0.375, 0.375, 0.1255], ["P", 0.125, 0.625, 0.1255], ["P", 0.375, 0.875, 0.1255], ["P", 0.625, 0.125, 0.1255], ["P", 0.875, 0.375, 0.1255], ["P", 0.625, 0.625, 0.1255], ["P", 0.875, 0.875, 0.1255], ["Ga", 0.9961, 0.0021, 0.0823], ["Ga", 0.2517, 0.2489, 0.083], ["Ga", 0.0006, 0.5018, 0.0826], ["Ga", 0.246, 0.7499, 0.0839], ["Ga", 0.4937, 0.0099, 0.0832], ["Ga", 0.7434, 0.2527, 0.0827], ["Ga", 0.4938, 0.5037, 0.0831], ["Ga", 0.7503, 0.7515, 0.0837], ["P", 0.1255, 0.3728, 0.0414], ["P", 0.3824, 0.1406, 0.0382], ["P", 0.1202, 0.8708, 0.0411], ["P", 0.361, 0.6247, 0.04], ["P", 0.6075, 0.3708, 0.0425], ["P", 0.8678, 0.1262, 0.0389], ["P", 0.6186, 0.8783, 0.0434], ["P", 0.8808, 0.6349, 0.0398], ["Ga", 0.9791, 0.2735, 0.0008], ["Ga", 0.2448, 0.01, 0.0066], ["Ga", 0.9928, 0.7679, 0.9925], ["Ga", 0.2577, 0.4784, 0.9953], ["Ga", 0.4855, 0.2825, 0.9826], ["Ga", 0.7556, 0.9803, 0.0005], ["Ga", 0.468, 0.7771, 0.0061], ["Ga", 0.7458, 0.4963, 0.0107], ["O", 0.1811, 0.6205, 0.4509], ["O", 0.5125, 0.6272, 0.749], ["O", 0.4298, 0.5421, 0.4728], ["O", 0.6403, 0.6416, 0.828], ["Hf", 0.3735, 0.8696, 0.9201], ["O", 0.7461, 0.6117, 0.567], ["O", 0.6095, 0.1986, 0.5859], ["O", 0.3516, 0.5044, 0.6677], ["O", 0.8709, 0.5107, 0.6519], ["O", 0.3833, 0.8252, 0.7933], ["O", 0.4978, 0.0006, 0.8929], ["Si", 0.8399, 0.4251, 0.691], ["Hf", 0.8161, 0.5927, 0.8568], ["O", 0.2557, 0.7431, 0.916], ["Hf", 0.2387, 0.3009, 0.5538], ["O", 0.2285, 0.0723, 0.6615], ["Hf", 0.3701, 0.6344, 0.5323], ["Si", 0.7551, 0.1998, 0.5777], ["O", 0.1445, 0.6744, 0.78], ["Hf", 0.3512, 0.1607, 0.8804], ["O", 0.4344, 0.3228, 0.7178], ["Hf", 0.8605, 0.1027, 0.8462], ["O", 0.9539, 0.0061, 0.8923], ["O", 0.0108, 0.2392, 0.8647], ["Hf", 0.0924, 0.4177, 0.9066], ["O", 0.2128, 0.2644, 0.9094], ["O", 0.0182, 0.8646, 0.7377], ["O", 0.8024, 0.2912, 0.6723], ["O", 0.3967, 0.8003, 0.4504], ["O", 0.7165, 0.2157, 0.8117], ["O", 0.5819, 0.4018, 0.7985], ["O", 0.5291, 0.565, 0.896], ["O", 0.1146, 0.1353, 0.4349], ["O", 0.2328, 0.2039, 0.8332], ["O", 0.23, 0.2736, 0.4818], ["O", 0.0299, 0.6315, 0.7167], ["O", 0.8565, 0.3902, 0.9868], ["Hf", 0.7985, 0.357, 0.9279], ["Si", 0.3175, 0.409, 0.7045], ["O", 0.8567, 0.5527, 0.7969], ["O", 0.2153, 0.3148, 0.6866], ["Si", 0.6767, 0.1174, 0.7725], ["O", 0.1817, 0.8529, 0.8426], ["O", 0.206, 0.9846, 0.7741], ["Hf", 0.0924, 0.1203, 0.9195], ["O", 0.711, 0.4126, 0.8664], ["O", 0.8586, 0.863, 0.9777], ["O", 0.0788, 0.3644, 0.7978], ["O", 0.8882, 0.325, 0.4443], ["Si", 0.1053, 0.7434, 0.7359], ["Si", 0.8811, 0.1728, 0.6576], ["O", 0.8837, 0.0721, 0.6942], ["O", 0.1167, 0.1253, 0.7221], ["O", 0.3687, 0.0127, 0.8352], ["O", 0.2698, 0.4714, 0.5253], ["O", 0.9084, 0.4863, 0.8993], ["Si", 0.6115, 0.6345, 0.9309], ["Hf", 0.971, 0.0343, 0.7454], ["Hf", 0.262, 0.985, 0.7153], ["Hf", 0.6214, 0.1263, 0.9153], ["Hf", 0.8444, 0.8605, 0.914], ["Si", 0.1464, 0.1881, 0.6765], ["O", 0.1434, 0.503, 0.9543], ["O", 0.3643, 0.8986, 0.9805], ["O", 0.8471, 0.902, 0.4406], ["Hf", 0.8641, 0.4999, 0.5919], ["O", 0.4809, 0.3849, 0.6135], ["O", 0.2526, 0.0194, 0.908], ["O", 0.7818, 0.2001, 0.8917], ["O", 0.0152, 0.5359, 0.5618], ["O", 0.524, 0.7437, 0.5192], ["Hf", 0.5399, 0.9295, 0.837], ["O", 0.1238, 0.5531, 0.8672], ["O", 0.0077, 0.7684, 0.9339], ["O", 0.0745, 0.2383, 0.5417], ["O", 0.2412, 0.4051, 0.6028], ["O", 0.4799, 0.7782, 0.8688], ["Hf", 0.7431, 0.7103, 0.5175], ["Hf", 0.0228, 0.5096, 0.7649], ["Hf", 0.7646, 0.019, 0.4889], ["O", 0.0073, 0.125, 0.8019], ["O", 0.577, 0.0216, 0.7875], ["O", 0.935, 0.0827, 0.4754], ["Si", 0.6302, 0.322, 0.8368], ["O", 0.8073, 0.0453, 0.7763], ["Si", 0.3632, 0.4764, 0.6189], ["O", 0.3931, 0.415, 0.973], ["O", 0.37, 0.1985, 0.5799], ["O", 0.1192, 0.0863, 0.977], ["O", 0.6734, 0.1313, 0.4427], ["Si", 0.5267, 0.8009, 0.4727], ["O", 0.2695, 0.4924, 0.7425], ["O", 0.7643, 0.879, 0.5275], ["O", 0.9812, 0.2687, 0.9415], ["O", 0.7278, 0.4814, 0.7182], ["O", 0.627, 0.1822, 0.731], ["O", 0.3905, 0.5955, 0.5903], ["O", 0.0244, 0.2142, 0.6501], ["O", 0.9166, 0.7455, 0.8631], ["Si", 0.2756, 0.9178, 0.8112], ["O", 0.724, 0.7071, 0.9063], ["Si", 0.494, 0.1903, 0.7057], ["O", 0.4992, 0.18, 0.656], ["Hf", 0.1096, 0.7268, 0.8805], ["O", 0.6513, 0.7191, 0.4571], ["O", 0.7234, 0.973, 0.8601], ["Hf", 0.6549, 0.5398, 0.7687], ["O", 0.7716, 0.14, 0.5331], ["O", 0.6507, 0.2698, 0.9539], ["O", 0.5753, 0.9438, 0.4709], ["O", 0.4144, 0.073, 0.7216], ["O", 0.3958, 0.5874, 0.8253], ["Hf", 0.0357, 0.2386, 0.4825], ["Hf", 0.2627, 0.4526, 0.4633], ["O", 0.5245, 0.7376, 0.9528], ["Si", 0.0942, 0.237, 0.8216], ["O", 0.824, 0.1247, 0.6147], ["Hf", 0.3442, 0.6473, 0.7702], ["O", 0.907, 0.6734, 0.4943], ["O", 0.9504, 0.4023, 0.7237], ["O", 0.3694, 0.3632, 0.4231], ["O", 0.5323, 0.2358, 0.8619], ["O", 0.2135, 0.7142, 0.5282], ["O", 0.8076, 0.3387, 0.577], ["O", 0.2407, 0.7906, 0.7184], ["Si", 0.5054, 0.6369, 0.8532], ["O", 0.4482, 0.1757, 0.9375], ["Hf", 0.0685, 0.6105, 0.5108], ["O", 0.7115, 0.9939, 0.9448], ["Si", 0.4863, 0.2362, 0.6092], ["O", 0.6827, 0.5297, 0.9568], ["O", 0.0593, 0.4441, 0.4755]]}, "definitions": "The barrier for holes is the channel's valence edge less the insulator's, and that for electrons is the insulator's conduction edge less the channel's. By our own rule, the glass's valence edge passes over one filled level for every 20 anions, which in oxides usually puts it 0.2 to 0.7 eV under the highest, and with nitrogen can put it further. Its conduction edge passes over up to as many empty levels that are spread over fewer than ten atoms.", "run_times": ["r²SCAN and HSE06 on the channel's crystal in our DFT code (8 atoms): 15 s on 16 vCPUs (AMD EPYC).", "melt, quench and vibrations of the glass with PET-MAD, 6 runs (105 atoms): 1,187 to 1,259 s each on 4 vCPUs (Intel Xeon).", "r²SCAN relaxation of the glass in our DFT code, 6 runs (105 atoms): 178 to 429 s each on 16 vCPUs (AMD EPYC, Intel Xeon).", "levels of the glass in our DFT code, once with HSE06 and twice with dielectric-dependent PBE0, 6 runs (105 atoms): 356 to 573 s each on 16 vCPUs (AMD EPYC, Intel Xeon).", "melt and quench of the insulator on the channel with PET-MAD, 10 runs (220 atoms): 977 to 1,707 s each on 16 vCPUs (AMD EPYC).", "r²SCAN relaxation of the stack in our DFT code, 10 runs (220 atoms): 236 to 488 s each on 16 vCPUs (Intel Xeon)."]}